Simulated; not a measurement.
{"formula": "Cd3BeTe4", "space_group": "P-43m", "property": "phonon spectrum", "method": {"name": "harmonic phonons by finite displacements in r²SCAN+rVV10", "program": "The DFT code for the forces and phonopy 4.13 for the interpolation, with our own scripts for the force constants and sums", "known_error": "In our tests of r²SCAN on insulators without moments, the highest optical frequency at Γ, without any longitudinal shift, was typically 1.3% from the measured one (91 crystals) and the entropy at 298 K 1.2% (62), with nine in ten within about 6 and 4%, but one soft polar mode was 30% too low."}, "notes": ["The force constants are from frozen waves at 5 distinct wavevectors, on a superlattice that is at least 17 Å across.", "The LO–TO splitting is from Born charges and ε∞ found by perturbation theory with r²SCAN.", "The optical frequencies at Γ are without the shift of the longitudinal modes.", "The sums over the modes are given whether or not the crystal survives to each temperature, and leave out anharmonicity and thermal expansion.", "An instability between the calculated wavevectors could be missed, as could a weak one to a uniform strain.", "The Debye temperature is that of a Debye spectrum with the same mean frequency, and can lie far from the usual one, which rests on the sound waves.", "The dispersion's lines are in the reciprocal axes of the conventional cell, and run from Γ up to the wave that doubles the primitive cell. A point with * is interpolated, which is least sure for the lowest branches, and can make a real mode imaginary. At ζ = 0 the longitudinal modes have their shift for that direction.", "The values leave out spin–orbit coupling.", "The remaining notes are on the crystal's structure and ground state.", "The gap in r²SCAN+rVV10 is typically 20 to 30% too narrow, by our tests.", "With spin–orbit coupling a gap in r²SCAN+rVV10 is usually too narrow, so it needn't be nearer the real one than the gap without."], "structure": {"cell": {"a": 6.294}, "sites": [["Cd", "3c", 0, 0.5, 0.5], ["Be", "1a", 0, 0, 0], ["Te", "4e", 0.2278, 0.2278, 0.2278]], "relaxed_in": "r²SCAN+rVV10", "starting_structure": "a calculated one, made by putting other elements into a structure from the Materials Project or the Crystallography Open Database and relaxing it with the learned potential PET-OMat"}, "values": {"has_imaginary_modes": false, "highest_frequency_cm-1": 406, "optical_frequencies_at_gamma_cm-1": [36, 36, 36, 55, 55, 55, 135, 138, 138, 141, 141, 141, 143, 143, 143, 157, 157, 157, 394, 394, 394], "highest_longitudinal_frequency_at_gamma_cm-1": 406, "frequencies_at_zone_boundary_cm-1": {"R": [31, 31, 31, 33, 33, 41, 41, 41, 107, 125, 125, 125, 141, 141, 148, 151, 151, 151, 155, 155, 155, 402, 402, 402], "X": [35, 35, 41, 41, 50, 61, 67, 67, 79, 95, 125, 128, 129, 129, 148, 148, 152, 157, 157, 166, 168, 381, 381, 406], "M": [36, 39, 41, 41, 53, 62, 62, 65, 92, 107, 107, 116, 135, 137, 150, 150, 152, 153, 157, 164, 164, 384, 384, 402]}, "dispersion_cm-1": {"(ζ, 0, 0)": {"ζ = 0": [0, 0, 0, 36, 36, 36, 55, 55, 55, 135, 138, 138, 141, 141, 141, 143, 143, 157, 157, 157, 161, 394, 394, 406], "ζ = 1/8*": [12, 12, 22, 37, 37, 38, 56, 56, 57, 130, 134, 135, 139, 139, 145, 145, 146, 157, 157, 159, 162, 392, 392, 406], "ζ = 1/4*": [22, 22, 40, 40, 43, 43, 60, 60, 61, 118, 131, 131, 135, 135, 147, 147, 149, 157, 157, 163, 165, 387, 387, 406], "ζ = 3/8*": [31, 31, 41, 41, 48, 57, 65, 65, 69, 105, 127, 129, 131, 131, 148, 148, 151, 157, 157, 165, 167, 383, 383, 406], "ζ = 1/2": [35, 35, 41, 41, 50, 61, 67, 67, 79, 95, 125, 128, 129, 129, 148, 148, 152, 157, 157, 166, 168, 381, 381, 406]}, "(ζ, ζ, 0)": {"ζ = 0": [0, 0, 0, 36, 36, 36, 55, 55, 55, 135, 138, 138, 141, 141, 141, 143, 143, 157, 157, 157, 161, 394, 394, 406], "ζ = 1/8*": [12, 19, 32, 37, 39, 40, 55, 57, 60, 127, 129, 133, 139, 141, 142, 146, 147, 157, 158, 160, 163, 391, 392, 404], "ζ = 1/4*": [23, 36, 40, 45, 46, 55, 55, 63, 72, 114, 117, 127, 136, 140, 142, 149, 150, 156, 160, 163, 163, 387, 390, 399], "ζ = 3/8*": [32, 42, 43, 44, 50, 59, 62, 64, 85, 108, 109, 120, 136, 137, 145, 150, 155, 155, 159, 163, 164, 384, 389, 397], "ζ = 1/2": [36, 39, 41, 41, 53, 62, 62, 65, 92, 107, 107, 116, 135, 137, 150, 150, 152, 153, 157, 164, 164, 384, 384, 402]}, "(ζ, ζ, ζ)": {"ζ = 0": [0, 0, 0, 36, 36, 36, 55, 55, 55, 135, 138, 138, 141, 141, 141, 143, 143, 157, 157, 157, 161, 394, 394, 406], "ζ = 1/8*": [16, 16, 37, 41, 41, 42, 56, 56, 63, 126, 127, 127, 142, 142, 142, 146, 146, 156, 160, 160, 163, 390, 390, 404], "ζ = 1/4": [28, 28, 36, 44, 44, 58, 58, 64, 84, 111, 118, 118, 141, 141, 144, 148, 148, 154, 162, 162, 163, 389, 389, 401], "ζ = 3/8*": [32, 32, 33, 40, 40, 47, 47, 54, 101, 117, 121, 121, 141, 141, 147, 150, 150, 152, 158, 158, 159, 396, 396, 401], "ζ = 1/2": [31, 31, 31, 33, 33, 41, 41, 41, 107, 125, 125, 125, 141, 141, 148, 151, 151, 151, 155, 155, 155, 402, 402, 402]}}, "density_of_states": {"bin_width_cm-1": 25, "percent_of_modes": [1, 21, 13, 3, 11, 18, 21, 0, 0, 0, 0, 0, 0, 0, 0, 10, 2]}, "mean_frequency_cm-1": 139, "mean_frequency_by_element_cm-1": {"Cd": 97, "Be": 381, "Te": 110}, "debye_temperature_of_the_mean_frequency_K": 267, "widest_gap_cm-1": 213, "branch_groups": [{"branches": 21, "range_cm-1": [0, 168], "kinetic_energy_percent": {"Te": 57, "Cd": 43}}, {"branches": 3, "range_cm-1": [381, 406], "kinetic_energy_percent": {"Be": 96}}], "zero_point_energy_meV_per_atom": 25.9, "vibrational_free_energy_meV_per_atom": {"50 K": 24, "100 K": 17, "200 K": -11, "298 K": -49, "600 K": -211, "1000 K": -484}, "vibrational_entropy_J_per_K_mol_atoms": {"50 K": 8.5, "100 K": 18.9, "200 K": 33.1, "298 K": 42.3, "600 K": 59.2, "1000 K": 71.8}, "isochoric_heat_capacity_J_per_K_mol_atoms": {"50 K": 11.5, "100 K": 18.2, "200 K": 22.3, "298 K": 23.6, "600 K": 24.6, "1000 K": 24.8}, "isochoric_specific_heat_at_298_K_J_per_g_K": 0.221, "mean_on_site_force_constant_N_per_m": {"Cd": 80, "Be": 79, "Te": 112}, "rms_displacement_along_one_axis_at_298_K_Å": {"Cd": 0.142, "Be": 0.129, "Te": 0.12}, "rms_displacement_along_one_axis_at_0_K_Å": {"Cd": 0.047, "Be": 0.076, "Te": 0.041}}, "ground_state": {"method": "r²SCAN+rVV10", "program": "dft", "energy_above_hull_meV_per_atom": 30, "magnetic_order": "none"}, "notes_on_the_results": {"notes": ["The zone's boundary is listed only where a wave doubles the cell. The softest mode there has 51% of its kinetic energy on Cd and 49% on Te. Cd moves furthest."]}, "run_times": {"this_property": ["r²SCAN+rVV10 single point (8 atoms, 128 k-points): 19 s on 4 vCPUs (AMD EPYC).", "r²SCAN+rVV10 single point, 20 runs: from 12 s (8 atoms, 128 k-points) to 75 s (32 atoms, 32 k-points) on 16 vCPUs (AMD EPYC), summing to 12 min.", "r²SCAN DFPT permittivity and Born charges with their ground state (8 atoms, 54 k-points, further k-points of its own for the field's response): 75 s on 4 vCPUs (Intel Xeon 6975P-C).", "phonopy, phonon spectrum and thermal properties from given force constants (8 atoms): 2 s on 4 vCPUs (AMD EPYC).", "phonopy, phonon density of states from given force constants (8 atoms): 2 s on 4 vCPUs (AMD EPYC).", "phonopy, phonon dispersion from given force constants (8 atoms): 1 s on 4 vCPUs (AMD EPYC).", "Together these used 3.4 vCPU-hours."]}}